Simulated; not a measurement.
{"series": "on α-cristobalite SiO₂(101) with 4.9 single silanols per nm²: first SiHL₃ binds at O–H and loses L as HL; then H₂O replaces the grafted group's L with OH, releasing HL; and in this step H₂O replaces the grafted group's L with OH, releasing HL", "what_changes": "the ligand L", "about": "These values are gathered from the members' own records, and the series may have further members that aren't given here. A pair of members is compared in the methods that have both. The methods disagree on it if two put it in opposite orders, each by more than any stated margin, and it's otherwise too close to tell if one is within that margin. Signs are counted likewise. A percentage is null where the mean size is within the margin. Agreement between methods doesn't show that they're right.", "quantities": [{"quantity": "the barrier from the lowest earlier minimum on the surface to the saddle, in eV", "methods_and_checks": ["Plane-wave PAW DFT on slabs in VASP 6.6.1, with no zero-point terms. A learned potential proposed the structures, r²SCAN+rVV10 converged them, and any other method is a single point on those. This sort of step missed our check against measurements. Against 4 measured apparent activation energies, of silanes with silica's OH and of water with Al–CH₃, with zero-point terms added, r²SCAN+rVV10 was off by 0.27 eV on average (31% of their mean size), and too low in 2. On the same structures the error was 0.26 eV (30%) in HSE06-D3(BJ), 0.28 eV (33%) in rev-vdW-DF2, 0.48 eV (56%) in RPBE. Of 5 differences over 0.3 eV between those cases, r²SCAN+rVV10 had the right sign in 3, and was off by 0.45 eV (55%) on average. One reference was measured in supercritical CO₂, and one is our slope through two measured rates. No barrier of a metal precursor, or on a nitride, was checked. As a rough test of energies, one molecule's ligand exchanges in r²SCAN+rVV10 released this share of a whole cycle's measured heat, which includes the film's condensation: 72% for Al₂O₃. These checks, and any counts of repeated searches, are from calculations in our DFT code, another code. On our DFT code's structures for 81 cases, VASP's barriers and energies differed from that code's by a mean 0.016 eV in r²SCAN+rVV10 (1.4% of their mean size), by 0.009 eV or less in HSE06-D3(BJ) and RPBE (under 1%), and by 0.031 eV in rev-vdW-DF2 (3%). In the 38 quickest of 64 cases that were repeated whole, r²SCAN+rVV10's values differed by a median 0.013 eV (1%). But three of those searches ended with another path or site, and had values up to fourfold, or 1.5 eV, apart. RPBE has no dispersion term, so can put a state that dispersion binds, as it does a large adsorbed molecule, far too high. The methods' agreement is therefore also counted without it. A value “on a cluster” is a hybrid's on the slab, corrected to the named method on a cluster that is cut from it, and so isn't independent of that hybrid's."], "members": [{"member": "Cl", "note": "Its own record lists a doubt.", "r²SCAN+rVV10": 1.02, "CCSD(T) on a cluster": 1.12, "HSE06-D3(BJ)": 1.04, "rev-vdW-DF2": 1.02, "RPBE": 1.15, "ωB97M-V on a cluster": 1.01}, {"member": "NMe₂", "note": "Its own record lists a doubt. Its largest rise ends at a product far above its lowest.", "r²SCAN+rVV10": 0.79, "CCSD(T) on a cluster": 0.9, "HSE06-D3(BJ)": 0.91, "rev-vdW-DF2": 0.76, "RPBE": 0.84, "ωB97M-V on a cluster": 0.85}], "agreement": {"margin": 0.03, "all methods but CCSD(T) on a cluster and RPBE and ωB97M-V on a cluster": {"on_each_member's_sign": {"agree": 2, "disagree": 0}, "on_each_pair's_order": {"agree": 1, "disagree": 0}}, "all methods": {"on_each_member's_sign": {"agree": 2, "disagree": 0}, "on_each_pair's_order": {"agree": 1, "disagree": 0}}, "HSE06-D3(BJ) against r²SCAN+rVV10": {"on_each_member's_sign": {"agree": 2, "disagree": 0}, "on_each_pair's_order": {"agree": 1, "disagree": 0}, "mean_difference": 0.07, "mean_absolute_difference_as_percent_of_the_mean_size": 7.7, "mean_absolute_difference_in_changes_between_members_as_percent_of_their_mean_size": 43.5}, "rev-vdW-DF2 against r²SCAN+rVV10": {"on_each_member's_sign": {"agree": 2, "disagree": 0}, "on_each_pair's_order": {"agree": 1, "disagree": 0}, "mean_difference": -0.015, "mean_absolute_difference_as_percent_of_the_mean_size": 1.7, "mean_absolute_difference_in_changes_between_members_as_percent_of_their_mean_size": 13.0}, "CCSD(T) on a cluster against r²SCAN+rVV10": {"on_each_member's_sign": {"agree": 2, "disagree": 0}, "on_each_pair's_order": {"agree": 1, "disagree": 0}, "mean_difference": 0.105, "mean_absolute_difference_as_percent_of_the_mean_size": 11.6, "mean_absolute_difference_in_changes_between_members_as_percent_of_their_mean_size": 4.3}, "RPBE against r²SCAN+rVV10": {"on_each_member's_sign": {"agree": 2, "disagree": 0}, "on_each_pair's_order": {"agree": 1, "disagree": 0}, "mean_difference": 0.09, "mean_absolute_difference_as_percent_of_the_mean_size": 9.9, "mean_absolute_difference_in_changes_between_members_as_percent_of_their_mean_size": 34.8}, "ωB97M-V on a cluster against r²SCAN+rVV10": {"on_each_member's_sign": {"agree": 2, "disagree": 0}, "on_each_pair's_order": {"agree": 1, "disagree": 0}, "mean_difference": 0.025, "mean_absolute_difference_as_percent_of_the_mean_size": 3.9, "mean_absolute_difference_in_changes_between_members_as_percent_of_their_mean_size": 30.4}}}, {"quantity": "the largest rise on the whole way from the reactants to the products, any desorption included, in eV", "methods_and_checks": ["Plane-wave PAW DFT on slabs in VASP 6.6.1, with no zero-point terms. A learned potential proposed the structures, r²SCAN+rVV10 converged them, and any other method is a single point on those. This sort of step missed our check against measurements. Against 4 measured apparent activation energies, of silanes with silica's OH and of water with Al–CH₃, with zero-point terms added, r²SCAN+rVV10 was off by 0.27 eV on average (31% of their mean size), and too low in 2. On the same structures the error was 0.26 eV (30%) in HSE06-D3(BJ), 0.28 eV (33%) in rev-vdW-DF2, 0.48 eV (56%) in RPBE. Of 5 differences over 0.3 eV between those cases, r²SCAN+rVV10 had the right sign in 3, and was off by 0.45 eV (55%) on average. One reference was measured in supercritical CO₂, and one is our slope through two measured rates. No barrier of a metal precursor, or on a nitride, was checked. As a rough test of energies, one molecule's ligand exchanges in r²SCAN+rVV10 released this share of a whole cycle's measured heat, which includes the film's condensation: 72% for Al₂O₃. These checks, and any counts of repeated searches, are from calculations in our DFT code, another code. On our DFT code's structures for 81 cases, VASP's barriers and energies differed from that code's by a mean 0.016 eV in r²SCAN+rVV10 (1.4% of their mean size), by 0.009 eV or less in HSE06-D3(BJ) and RPBE (under 1%), and by 0.031 eV in rev-vdW-DF2 (3%). In the 38 quickest of 64 cases that were repeated whole, r²SCAN+rVV10's values differed by a median 0.013 eV (1%). But three of those searches ended with another path or site, and had values up to fourfold, or 1.5 eV, apart. RPBE has no dispersion term, so can put a state that dispersion binds, as it does a large adsorbed molecule, far too high. The methods' agreement is therefore also counted without it. A value “on a cluster” is a hybrid's on the slab, corrected to the named method on a cluster that is cut from it, and so isn't independent of that hybrid's."], "members": [{"member": "Cl", "note": "Its own record lists a doubt.", "r²SCAN+rVV10": 1.02, "CCSD(T) on a cluster": 1.12, "HSE06-D3(BJ)": 1.04, "rev-vdW-DF2": 1.02, "RPBE": 1.15, "ωB97M-V on a cluster": 1.01}, {"member": "NMe₂", "note": "Its own record lists a doubt. Its largest rise ends at a product far above its lowest.", "r²SCAN+rVV10": 0.92, "CCSD(T) on a cluster": 0.9, "HSE06-D3(BJ)": 0.92, "rev-vdW-DF2": 0.92, "RPBE": 0.84, "ωB97M-V on a cluster": 0.85}], "agreement": {"margin": 0.03, "all methods but CCSD(T) on a cluster and RPBE and ωB97M-V on a cluster": {"on_each_member's_sign": {"agree": 2, "disagree": 0}, "on_each_pair's_order": {"agree": 1, "disagree": 0}}, "all methods": {"on_each_member's_sign": {"agree": 2, "disagree": 0}, "on_each_pair's_order": {"agree": 1, "disagree": 0}}, "HSE06-D3(BJ) against r²SCAN+rVV10": {"on_each_member's_sign": {"agree": 2, "disagree": 0}, "on_each_pair's_order": {"agree": 1, "disagree": 0}, "mean_difference": 0.01, "mean_absolute_difference_as_percent_of_the_mean_size": 1.0, "mean_absolute_difference_in_changes_between_members_as_percent_of_their_mean_size": 20.0}, "rev-vdW-DF2 against r²SCAN+rVV10": {"on_each_member's_sign": {"agree": 2, "disagree": 0}, "on_each_pair's_order": {"agree": 1, "disagree": 0}, "mean_difference": 0.0, "mean_absolute_difference_as_percent_of_the_mean_size": 0.0, "mean_absolute_difference_in_changes_between_members_as_percent_of_their_mean_size": 0.0}, "CCSD(T) on a cluster against r²SCAN+rVV10": {"on_each_member's_sign": {"agree": 2, "disagree": 0}, "on_each_pair's_order": {"agree": 1, "disagree": 0}, "mean_difference": 0.04, "mean_absolute_difference_as_percent_of_the_mean_size": 6.2, "mean_absolute_difference_in_changes_between_members_as_percent_of_their_mean_size": 120.0}, "RPBE against r²SCAN+rVV10": {"on_each_member's_sign": {"agree": 2, "disagree": 0}, "on_each_pair's_order": {"agree": 1, "disagree": 0}, "mean_difference": 0.025, "mean_absolute_difference_as_percent_of_the_mean_size": 10.8, "mean_absolute_difference_in_changes_between_members_as_percent_of_their_mean_size": 210.0}, "ωB97M-V on a cluster against r²SCAN+rVV10": {"on_each_member's_sign": {"agree": 2, "disagree": 0}, "on_each_pair's_order": {"agree": 1, "disagree": 0}, "mean_difference": -0.04, "mean_absolute_difference_as_percent_of_the_mean_size": 4.1, "mean_absolute_difference_in_changes_between_members_as_percent_of_their_mean_size": 60.0}}}, {"quantity": "the saddle's energy from the gas, in eV", "methods_and_checks": ["Plane-wave PAW DFT on slabs in VASP 6.6.1, with no zero-point terms. A learned potential proposed the structures, r²SCAN+rVV10 converged them, and any other method is a single point on those. This sort of step missed our check against measurements. Against 4 measured apparent activation energies, of silanes with silica's OH and of water with Al–CH₃, with zero-point terms added, r²SCAN+rVV10 was off by 0.27 eV on average (31% of their mean size), and too low in 2. On the same structures the error was 0.26 eV (30%) in HSE06-D3(BJ), 0.28 eV (33%) in rev-vdW-DF2, 0.48 eV (56%) in RPBE. Of 5 differences over 0.3 eV between those cases, r²SCAN+rVV10 had the right sign in 3, and was off by 0.45 eV (55%) on average. One reference was measured in supercritical CO₂, and one is our slope through two measured rates. No barrier of a metal precursor, or on a nitride, was checked. As a rough test of energies, one molecule's ligand exchanges in r²SCAN+rVV10 released this share of a whole cycle's measured heat, which includes the film's condensation: 72% for Al₂O₃. These checks, and any counts of repeated searches, are from calculations in our DFT code, another code. On our DFT code's structures for 81 cases, VASP's barriers and energies differed from that code's by a mean 0.016 eV in r²SCAN+rVV10 (1.4% of their mean size), by 0.009 eV or less in HSE06-D3(BJ) and RPBE (under 1%), and by 0.031 eV in rev-vdW-DF2 (3%). In the 38 quickest of 64 cases that were repeated whole, r²SCAN+rVV10's values differed by a median 0.013 eV (1%). But three of those searches ended with another path or site, and had values up to fourfold, or 1.5 eV, apart. RPBE has no dispersion term, so can put a state that dispersion binds, as it does a large adsorbed molecule, far too high. The methods' agreement is therefore also counted without it. A value “on a cluster” is a hybrid's on the slab, corrected to the named method on a cluster that is cut from it, and so isn't independent of that hybrid's."], "members": [{"member": "Cl", "note": "Its own record lists a doubt.", "r²SCAN+rVV10": 0.24, "CCSD(T) on a cluster": 0.38, "HSE06-D3(BJ)": 0.28, "rev-vdW-DF2": 0.31, "RPBE": 0.78, "ωB97M-V on a cluster": 0.26}, {"member": "NMe₂", "note": "Its own record lists a doubt. Its largest rise ends at a product far above its lowest.", "r²SCAN+rVV10": -0.11, "CCSD(T) on a cluster": 0.06, "HSE06-D3(BJ)": 0.04, "rev-vdW-DF2": -0.07, "RPBE": 0.38, "ωB97M-V on a cluster": 0.0}], "agreement": {"margin": 0.03, "all methods but CCSD(T) on a cluster and RPBE and ωB97M-V on a cluster": {"on_each_member's_sign": {"agree": 1, "disagree": 1}, "on_each_pair's_order": {"agree": 1, "disagree": 0}}, "all methods": {"on_each_member's_sign": {"agree": 1, "disagree": 1}, "on_each_pair's_order": {"agree": 1, "disagree": 0}}, "HSE06-D3(BJ) against r²SCAN+rVV10": {"on_each_member's_sign": {"agree": 1, "disagree": 1}, "on_each_pair's_order": {"agree": 1, "disagree": 0}, "mean_difference": 0.095, "mean_absolute_difference_as_percent_of_the_mean_size": 54.3, "mean_absolute_difference_in_changes_between_members_as_percent_of_their_mean_size": 31.4}, "rev-vdW-DF2 against r²SCAN+rVV10": {"on_each_member's_sign": {"agree": 2, "disagree": 0}, "on_each_pair's_order": {"agree": 1, "disagree": 0}, "mean_difference": 0.055, "mean_absolute_difference_as_percent_of_the_mean_size": 31.4, "mean_absolute_difference_in_changes_between_members_as_percent_of_their_mean_size": 8.6}, "CCSD(T) on a cluster against r²SCAN+rVV10": {"on_each_member's_sign": {"agree": 1, "disagree": 1}, "on_each_pair's_order": {"agree": 1, "disagree": 0}, "mean_difference": 0.155, "mean_absolute_difference_as_percent_of_the_mean_size": 88.6, "mean_absolute_difference_in_changes_between_members_as_percent_of_their_mean_size": 8.6}, "RPBE against r²SCAN+rVV10": {"on_each_member's_sign": {"agree": 1, "disagree": 1}, "on_each_pair's_order": {"agree": 1, "disagree": 0}, "mean_difference": 0.515, "mean_absolute_difference_as_percent_of_the_mean_size": 294.3, "mean_absolute_difference_in_changes_between_members_as_percent_of_their_mean_size": 14.3}, "ωB97M-V on a cluster against r²SCAN+rVV10": {"on_each_member's_sign": {"agree": 1, "disagree": 0, "too_close_to_tell": 1}, "on_each_pair's_order": {"agree": 1, "disagree": 0}, "mean_difference": 0.065, "mean_absolute_difference_as_percent_of_the_mean_size": 37.1, "mean_absolute_difference_in_changes_between_members_as_percent_of_their_mean_size": 25.7}}}, {"quantity": "the adsorption energy, in eV", "methods_and_checks": ["Plane-wave PAW DFT on slabs in VASP 6.6.1, with no zero-point terms. A learned potential proposed the structures, r²SCAN+rVV10 converged them, and any other method is a single point on those. This sort of step missed our check against measurements. Against 4 measured apparent activation energies, of silanes with silica's OH and of water with Al–CH₃, with zero-point terms added, r²SCAN+rVV10 was off by 0.27 eV on average (31% of their mean size), and too low in 2. On the same structures the error was 0.26 eV (30%) in HSE06-D3(BJ), 0.28 eV (33%) in rev-vdW-DF2, 0.48 eV (56%) in RPBE. Of 5 differences over 0.3 eV between those cases, r²SCAN+rVV10 had the right sign in 3, and was off by 0.45 eV (55%) on average. One reference was measured in supercritical CO₂, and one is our slope through two measured rates. No barrier of a metal precursor, or on a nitride, was checked. As a rough test of energies, one molecule's ligand exchanges in r²SCAN+rVV10 released this share of a whole cycle's measured heat, which includes the film's condensation: 72% for Al₂O₃. These checks, and any counts of repeated searches, are from calculations in our DFT code, another code. On our DFT code's structures for 81 cases, VASP's barriers and energies differed from that code's by a mean 0.016 eV in r²SCAN+rVV10 (1.4% of their mean size), by 0.009 eV or less in HSE06-D3(BJ) and RPBE (under 1%), and by 0.031 eV in rev-vdW-DF2 (3%). In the 38 quickest of 64 cases that were repeated whole, r²SCAN+rVV10's values differed by a median 0.013 eV (1%). But three of those searches ended with another path or site, and had values up to fourfold, or 1.5 eV, apart. RPBE has no dispersion term, so can put a state that dispersion binds, as it does a large adsorbed molecule, far too high. The methods' agreement is therefore also counted without it. A value “on a cluster” is a hybrid's on the slab, corrected to the named method on a cluster that is cut from it, and so isn't independent of that hybrid's."], "members": [{"member": "Cl", "note": "Its own record lists a doubt.", "r²SCAN+rVV10": -0.77, "CCSD(T) on a cluster": -0.75, "HSE06-D3(BJ)": -0.76, "rev-vdW-DF2": -0.72, "RPBE": -0.38, "ωB97M-V on a cluster": -0.75}, {"member": "NMe₂", "note": "Its own record lists a doubt. Its largest rise ends at a product far above its lowest.", "r²SCAN+rVV10": -0.9, "CCSD(T) on a cluster": -0.84, "HSE06-D3(BJ)": -0.87, "rev-vdW-DF2": -0.83, "RPBE": -0.46, "ωB97M-V on a cluster": -0.85}], "agreement": {"margin": 0.03, "all methods but CCSD(T) on a cluster and RPBE and ωB97M-V on a cluster": {"on_each_member's_sign": {"agree": 2, "disagree": 0}, "on_each_pair's_order": {"agree": 1, "disagree": 0}}, "all methods": {"on_each_member's_sign": {"agree": 2, "disagree": 0}, "on_each_pair's_order": {"agree": 1, "disagree": 0}}, "HSE06-D3(BJ) against r²SCAN+rVV10": {"on_each_member's_sign": {"agree": 2, "disagree": 0}, "on_each_pair's_order": {"agree": 1, "disagree": 0}, "mean_difference": 0.02, "mean_absolute_difference_as_percent_of_the_mean_size": 2.4, "mean_absolute_difference_in_changes_between_members_as_percent_of_their_mean_size": 15.4}, "rev-vdW-DF2 against r²SCAN+rVV10": {"on_each_member's_sign": {"agree": 2, "disagree": 0}, "on_each_pair's_order": {"agree": 1, "disagree": 0}, "mean_difference": 0.06, "mean_absolute_difference_as_percent_of_the_mean_size": 7.2, "mean_absolute_difference_in_changes_between_members_as_percent_of_their_mean_size": 15.4}, "CCSD(T) on a cluster against r²SCAN+rVV10": {"on_each_member's_sign": {"agree": 2, "disagree": 0}, "on_each_pair's_order": {"agree": 1, "disagree": 0}, "mean_difference": 0.04, "mean_absolute_difference_as_percent_of_the_mean_size": 4.8, "mean_absolute_difference_in_changes_between_members_as_percent_of_their_mean_size": 30.8}, "RPBE against r²SCAN+rVV10": {"on_each_member's_sign": {"agree": 2, "disagree": 0}, "on_each_pair's_order": {"agree": 1, "disagree": 0}, "mean_difference": 0.415, "mean_absolute_difference_as_percent_of_the_mean_size": 49.7, "mean_absolute_difference_in_changes_between_members_as_percent_of_their_mean_size": 38.5}, "ωB97M-V on a cluster against r²SCAN+rVV10": {"on_each_member's_sign": {"agree": 2, "disagree": 0}, "on_each_pair's_order": {"agree": 1, "disagree": 0}, "mean_difference": 0.035, "mean_absolute_difference_as_percent_of_the_mean_size": 4.2, "mean_absolute_difference_in_changes_between_members_as_percent_of_their_mean_size": 23.1}}}, {"quantity": "the reaction energy, in eV", "methods_and_checks": ["Plane-wave PAW DFT on slabs in VASP 6.6.1, with no zero-point terms. A learned potential proposed the structures, r²SCAN+rVV10 converged them, and any other method is a single point on those. This sort of step missed our check against measurements. Against 4 measured apparent activation energies, of silanes with silica's OH and of water with Al–CH₃, with zero-point terms added, r²SCAN+rVV10 was off by 0.27 eV on average (31% of their mean size), and too low in 2. On the same structures the error was 0.26 eV (30%) in HSE06-D3(BJ), 0.28 eV (33%) in rev-vdW-DF2, 0.48 eV (56%) in RPBE. Of 5 differences over 0.3 eV between those cases, r²SCAN+rVV10 had the right sign in 3, and was off by 0.45 eV (55%) on average. One reference was measured in supercritical CO₂, and one is our slope through two measured rates. No barrier of a metal precursor, or on a nitride, was checked. As a rough test of energies, one molecule's ligand exchanges in r²SCAN+rVV10 released this share of a whole cycle's measured heat, which includes the film's condensation: 72% for Al₂O₃. These checks, and any counts of repeated searches, are from calculations in our DFT code, another code. On our DFT code's structures for 81 cases, VASP's barriers and energies differed from that code's by a mean 0.016 eV in r²SCAN+rVV10 (1.4% of their mean size), by 0.009 eV or less in HSE06-D3(BJ) and RPBE (under 1%), and by 0.031 eV in rev-vdW-DF2 (3%). In the 38 quickest of 64 cases that were repeated whole, r²SCAN+rVV10's values differed by a median 0.013 eV (1%). But three of those searches ended with another path or site, and had values up to fourfold, or 1.5 eV, apart. RPBE has no dispersion term, so can put a state that dispersion binds, as it does a large adsorbed molecule, far too high. The methods' agreement is therefore also counted without it. A value “on a cluster” is a hybrid's on the slab, corrected to the named method on a cluster that is cut from it, and so isn't independent of that hybrid's."], "members": [{"member": "Cl", "note": "Its own record lists a doubt.", "r²SCAN+rVV10": -0.22, "HSE06-D3(BJ)": -0.16, "rev-vdW-DF2": -0.18, "RPBE": -0.05}, {"member": "NMe₂", "note": "Its own record lists a doubt. Its largest rise ends at a product far above its lowest.", "r²SCAN+rVV10": -0.52, "HSE06-D3(BJ)": -0.49, "rev-vdW-DF2": -0.41, "RPBE": -0.69}], "agreement": {"margin": 0.03, "all methods but RPBE": {"on_each_member's_sign": {"agree": 2, "disagree": 0}, "on_each_pair's_order": {"agree": 1, "disagree": 0}}, "all methods": {"on_each_member's_sign": {"agree": 2, "disagree": 0}, "on_each_pair's_order": {"agree": 1, "disagree": 0}}, "HSE06-D3(BJ) against r²SCAN+rVV10": {"on_each_member's_sign": {"agree": 2, "disagree": 0}, "on_each_pair's_order": {"agree": 1, "disagree": 0}, "mean_difference": 0.045, "mean_absolute_difference_as_percent_of_the_mean_size": 12.2, "mean_absolute_difference_in_changes_between_members_as_percent_of_their_mean_size": 10.0}, "rev-vdW-DF2 against r²SCAN+rVV10": {"on_each_member's_sign": {"agree": 2, "disagree": 0}, "on_each_pair's_order": {"agree": 1, "disagree": 0}, "mean_difference": 0.075, "mean_absolute_difference_as_percent_of_the_mean_size": 20.3, "mean_absolute_difference_in_changes_between_members_as_percent_of_their_mean_size": 23.3}, "RPBE against r²SCAN+rVV10": {"on_each_member's_sign": {"agree": 2, "disagree": 0}, "on_each_pair's_order": {"agree": 1, "disagree": 0}, "mean_difference": 0.0, "mean_absolute_difference_as_percent_of_the_mean_size": 45.9, "mean_absolute_difference_in_changes_between_members_as_percent_of_their_mean_size": 113.3}}}]}